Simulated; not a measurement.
{"formula": "CePu3I8", "space_group": "C2/m", "property": "electric field gradients and quadrupole couplings", "method": {"name": "r²SCAN+rVV10", "program": "dft", "known_error": "In our tests on 74 crystals, none a known magnet or with a U, 83 quadrupole couplings lay typically 10% from the measured ones, but small ones can be far off, and in four salts with nearly degenerate d orbitals Fe's Mössbauer splittings were mostly 1.6 to 3 times too large."}, "notes": ["Spin–orbit coupling is left out, which can move the gradients at and beside Ce, Pu and I. In our tests it moved some heavy elements' by next to nothing, and Bi's in Bi₂Se₃ by over half.", "The gradients are those of the magnetic state, whose order, uneven filling of the orbitals or slight distortion can give a site a gradient or an asymmetry that the structure's symmetry forbids. An NQR line leaves out the hyperfine field of that order, which would split it.", "The remaining notes are on the crystal's structure and ground state.", "r²SCAN leaves the 4f electron of trivalent Ce at the Fermi level, which can make an insulator a metal. A partly filled 4f shell has several states in r²SCAN, and a calculation can end in one that is up to 0.1 eV per atom above the lowest.", "A partly filled 5f shell has several states in r²SCAN, and a calculation can end in one that is up to 0.1 eV per atom above the lowest, with another gap and another ranking of the magnetic orders. In our tests, r²SCAN's volumes for metals with moments on plutonium ran from 6% too small to 10% too large.", "The ground state's moments on plutonium are the spins alone, without the orbital moments that spin–orbit coupling brings. The real moments on plutonium, and their order, may be quite different, and in many such metals they vanish.", "Spin–orbit coupling, which is left out, splits the 5f bands of plutonium, and DFT can miss strong correlation in them, so the real states at the Fermi level may be quite different.", "Without a U, r²SCAN+rVV10 can turn an insulating oxide or halide with moments into a metal.", "r²SCAN+rVV10 can give a metal moments that are too large, or that the real one lacks, and can choose the wrong order."], "caution": "Some of these results are doubtful; see the notes after them.", "structure": {"cell": {"a": 15.268, "b": 8.841, "c": 8.858, "beta": 125}, "sites": [["Ce", "2a", 0, 0, 0], ["Pu", "2b", 0, 0.5, 0], ["Pu", "4e", 0.25, 0.25, 0], ["I", "4i", 0.2581, 0, 0.2676], ["I", "4i", 0.245, 0, 0.7351], ["I", "8j", -0.005, 0.2529, 0.7327]], "relaxed_in": "r²SCAN+rVV10", "starting_structure": "a calculated one from the Alexandria database"}, "values": {"sites": null}, "ground_state": {"method": "r²SCAN+rVV10", "program": "dft", "energy_above_hull_meV_per_atom": 58, "magnetic_order": "ferrimagnetic", "kind_of_order_is_decided_in_this_method": false}, "notes_on_the_results": {"notes": ["The gradients are for atoms at rest. Vzz is the tensor's principal value of largest size, in 10²¹ V/m², and η its asymmetry. C_Q is the size of eQVzz/h, for ¹²⁷I, which has spin 5/2 and Q = −688 mb (Stone, IAEA, INDC(NDS)-0833, 2021). A site's number counts its element's sites in the structure's order. None is given as a value, since a gradient at I didn't settle.", "The gradient at I1 didn't settle, since its Vzz of about +1.12 changes by 0.29 on a coarser mesh of k-points.", "At I2, Vzz = +2.66 at 49° to its shortest bond (to Pu) and η = 0.43, so ¹²⁷I has C_Q = 44.3 MHz and its highest NQR line at 12.9 MHz.", "At I3, Vzz = +2.72 at 47° to its shortest bond (to Pu) and η = 0.32, so ¹²⁷I has C_Q = 45.2 MHz and its highest NQR line at 13.3 MHz. A coarser mesh of k-points changes it by 15%.", "By Löwdin's projections, I2's p orbital along the axis of Vzz holds 1.73 electrons, and the two across it 1.72 each on average; I3's p orbital along the axis of Vzz holds 1.73 electrons, and the two across it 1.73 each on average. These counts move charge from anions to cations, so they compare only between sites with like neighbours, and to about 0.03 electron. In our tests an imbalance of under 0.2 electron followed the gradient poorly.", "Vzz at other sites: Ce −4.60, Pu1 −7.89, Pu2 −8.97 (with η = 0.99, so of unsure sign). Vzz at Ce and Pu is unsure, since the f shell may be partly filled, and this calculation can't be relied on for which of its orbitals are filled.", "At another element's site that isn't called unsure, a coarser mesh of k-points may change the gradient by up to a quarter, or by 0.04 × 10²¹ V/m² where it is small.", "The remaining notes are on the crystal's structure and ground state.", "The crystal's structure is within 0.1 Å of space group R-3m.", "One structure of this formula that might lie lower, CePu₃I₈ (from Alexandria, space group C2/m, with 12 atoms in its primitive cell), went uncalculated, so the energy above the hull may be too low.", "The magnetic order is undecided, since the runs disagree on how the lowest states rank.", "An earlier run with moments ended about 23 meV per atom below the ground state that is given, in a state of the electrons that the final runs didn't find again. So the crystal's energy is probably too high by about that, and the differences between its magnetic orders are in doubt."]}, "run_times": {"this_property": ["r²SCAN+rVV10 single point with electric field gradients, with its SCF unconverged, 2 runs (12 atoms, spin-polarised): 4.1 min (192 k-points) and 20 min (384 k-points) on 16 vCPUs.", "r²SCAN+rVV10 single point with electric field gradients, 2 runs (12 atoms, spin-polarised): 14 min (192 k-points) and 26 min (384 k-points) on 32 vCPUs (Intel Xeon).", "r²SCAN+rVV10 single point (12 atoms, 192 k-points, spin-polarised): 63 min on 16 vCPUs (Intel Xeon).", "Together these used 45 vCPU-hours."]}}